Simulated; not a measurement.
{"material": "MnPd₃ on 4H-SiC(0001)", "family": "contacts to silicon carbide", "design": {"semiconductor": "4H-SiC", "face": "(0001)", "contact": "MnPd3"}, "method": "Our DFT code. The contact is strained by up to 7% to fit the semiconductor's face, in up to eight orientations. For each, the learned potential PET-MAD searches where the two crystals end and how their outer atoms lie. Cells are ranked by its interface energy plus its energy for straining 1 nm of the contact. The lowest four, of those within 0.4 J/m² of the lowest, are relaxed in r²SCAN with PAW at 480 eV. Each alternates semiconductor and contact, with no vacuum and two interfaces, which are searched separately. Unless the face is polar, its barrier is the mean of the two. The electrostatic potential in the semiconductor's middle places the bulk's HSE06 band edges against r²SCAN's Fermi level, and the result is the mean over the cells. A cell's k-mesh is shifted to leave out the zone's centre and its other high-symmetry points, so that r²SCAN's narrow gap holds the Fermi level back less. VASP supplied the edges' small steps from the k-mesh to the true extrema, and the valence edge's rise by spin–orbit coupling.", "check_against_measurements": {"summary": "This method failed its comparison with measurements on such contacts. Against 8 published barriers of cleanly laid or reacted contacts on bare 6H-SiC, it was 0.39 eV off (root mean square), and 0.18 eV too high on average. Seven more, on oxygen-covered 3C-SiC, were 0.71 eV too low. Over all 15, the difference between two contacts was 0.51 eV off, which is worse than the 0.41 eV of predicting none, and had the right sign in only 12 of 23 pairs that differ by 0.2 eV or more. Most compounds, and interface energies, are unchecked. The calculated gaps are 0.11 to 0.14 eV under the measured ones in Hara's thesis (Kyoto University). So these values are this method's, and aren't known to be a real contact's.", "properties": {}}, "no_result": "1 of its 1 cells gave no result, as their electrons didn't reach self-consistency, their distances or energies were impossible, or their runs were lost.", "run_times": ["structure search with the learned potential PET-MAD (254 atoms): 1,390 s on 16 vCPUs (AMD EPYC)."]}